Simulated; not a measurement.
{"formula": "ScRuP", "space_group": "P-62m", "property": "Bader charges", "method": {"name": "r²SCAN, with Bader's analysis of the density", "program": "our DFT code", "known_error": "In our tests on over 100 crystals, our DFT code's and VASP's mean charges of an element differed by 0.01 e in the median, and by about 0.3 e at most, in perchlorates, where our DFT code's match a calculation with all the electrons."}, "notes": ["Sites are numbered by element in the order of the structure's list, and are given only where an element's atoms differ by 0.05 e or more.", "A Bader charge is not an oxidation state: in a salt it's usually smaller, and in an alloy it also counts how the atoms share the space.", "Our own script averages the atoms' charges, and gives any maximum of the density on a bond between two like atoms of a non-metal or metalloid to those atoms.", "Electrons between the atoms, as in an electride, count as an atom's unless the density has a maximum there."], "structure": {"cell": {"a": 6.54, "c": 3.618}, "sites": [["Sc", "3f", 0.4099, 0, 0], ["Ru", "3g", 0.7569, 0, 0.5], ["P", "1a", 0, 0, 0], ["P", "2d", "1/3", "2/3", 0.5]], "relaxed_in": "r²SCAN", "starting_structure": "a calculated one from the Materials Project"}, "values": {"mean_charges_e": {"Sc": 1.61, "Ru": -0.48, "P": -1.13}, "charges_of_unlike_sites_e": {"P1": -0.6, "P2": -1.39}, "mean_basin_volumes_Å3": {"Sc": 9.8, "Ru": 17.4, "P": 17.4}}, "ground_state": {"method": "r²SCAN", "program": "our DFT code", "energy_above_hull_meV_per_atom": 0, "magnetic_order": "none"}, "run_times": {"this_property": ["Our DFT code, r²SCAN single point with Bader charges (9 atoms, 896 k-points): 33 s on 4 vCPUs (Intel Xeon)."]}}